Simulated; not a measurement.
{"formula": "MgAuZn2", "space_group": "Pmmn", "property": "electric field gradients and quadrupole couplings", "method": {"name": "r²SCAN", "program": "dft", "known_error": "These runs use's own PAW data, which differ from the ground state's."}, "notes": ["The gradients are for atoms at rest. Vzz is the tensor's principal value of largest size. A coupling is the size of eQVzz/h, for the isotope's tabulated quadrupole moment Q (Stone, IAEA, INDC(NDS)-0833, 2021).", "Spin–orbit coupling is left out, which can move the gradients at and beside Au. In our tests it moved some heavy elements' by next to nothing, and Bi's in Bi₂Se₃ by over half."], "caution": "Some of these results are doubtful; see the notes after them.", "values": {"sites": {"Mg": {"Vzz_1e21_V_per_m2": 0.67, "asymmetry": 0.26, "isotope": "25Mg", "quadrupole_coupling_size_MHz": 3.2, "highest_NQR_line_MHz": 0.949}, "Au": {"Vzz_1e21_V_per_m2": -5.06, "asymmetry": 0.4, "Vzz_axis": "along c", "isotope": "197Au", "quadrupole_coupling_size_MHz": 66.9, "highest_NQR_line_MHz": 34.3}, "Zn": {"Vzz_1e21_V_per_m2": 1.05, "asymmetry": 1.0, "isotope": "67Zn", "quadrupole_coupling_size_MHz": 3.09, "highest_NQR_line_MHz": 0.818}}}, "structure": {"origin_choice": 2, "cell": {"a": 4.556, "b": 5.691, "c": 4.866}, "sites": [["Mg", "2a", 0.25, 0.25, 0.1449], ["Au", "2b", 0.25, 0.75, 0.1759], ["Zn", "4e", 0.25, 0.5062, 0.6579]], "relaxed_in": "r²SCAN", "starting_structure": "a calculated one from the Alexandria database"}, "ground_state": {"method": "r²SCAN", "program": "dft", "energy_above_hull_meV_per_atom": 25, "magnetic_order": "none"}, "notes_on_the_results": {"notes": ["At Au, a coarser mesh of k-points changes the gradient by 8%.", "By Löwdin's projections in the DFT code, Au's d orbitals hold 9.78 electrons, and dxy + dx²−y² − (dxz + dyz)/2 − dz² is 0.00, with z along the axis of Vzz. These counts move charge from anions to cations, so they compare only between sites with like neighbours, and to about 0.03 electron. A positive imbalance makes Vzz more positive, but uneven p orbitals, which aren't counted, often outweigh it.", "The gradient at Au is less sure than the known error says. Those of linear gold(I) were 11 to 38% too small, and those of square-planar gold(III) up to 1.9 mm/s off, most of all where the measured one is near zero.", "At Mg and Zn, a coarser mesh of k-points may change the gradient by up to a quarter, or by 0.04 × 10²¹ V/m² where it is small.", "Where the asymmetry is near 1, Vzz's sign and axis say little."]}, "run_times": {"this_property": ["r²SCAN single point with electric field gradients (8 atoms, 3,120 k-points): 59 s on 4 vCPUs (Intel Xeon).", "r²SCAN single point with electric field gradients on a coarser k-mesh as a check (8 atoms, 1,440 k-points): 64 s on 4 vCPUs (Intel Xeon).", "r²SCAN single point (8 atoms, 672 k-points): 22 s on 4 vCPUs (AMD EPYC).", "Together these used 9.7 vCPU-minutes."]}}